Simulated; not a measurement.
{"step": "Ru(cymene)(tmm)* + O* → Ru(tmm)* + cyclo[C(CH(CH3)2)CH(O)CHC(CH3)CHCH]*", "covered_by": "O*, 12 in the cell, or 7.5 a nm²", "abbreviations": {"tmm": "trimethylenemethane, C4H6", "cymene": "p-cymene, C10H14"}, "face": "Ru(0001)", "about": "Part of a network of reactions for the thermal atomic layer deposition of Ru on itself. The slab was cut from the crystal at rev-vdW-DF2's lattice (a = 2.711, c = 4.276 Å), and is 6.4 Å thick, with its lowest 50% of atoms held. In rev-vdW-DF2's tests of this slab with Cl, CO and an adatom, a finer k-mesh than the energies' moved an energy of adsorption by up to 0.01 eV (0.5%), a wider cell (where the site was the same) by 0.01 eV (0.6%), and more held layers by 0.07 eV (3.3%), where the percentages are of those energies' mean size.", "method": "Plane-wave PAW DFT in our DFT code. rev-vdW-DF2 made the structures and vibrations, from starts that learned potentials proposed, and r²SCAN+rVV10, optB88-vdW and RPBE are single points on those structures. optB88-vdW is close kin to rev-vdW-DF2, so their agreement shows little. RPBE has no dispersion, so it binds large fragments too weakly, to the slab and to each other. A star marks what is adsorbed. Energies are electronic, with no zero-point energy unless they say so. PET-MAD ran with D3 dispersion. The slab is Ru100, with its lowest 50 atoms held, in a cell of 1.59 nm² by 27.5 Å, with a dipole correction. Its k-mesh is 2×2 shifted for structures and 3×3 shifted for energies, which are extrapolated from a Gaussian smearing of 0.2 eV. Each energy had a search for lower electronic states. rev-vdW-DF2's also tested for a magnet, and the other methods have spin only where it found one. In a bond or a structure the slab's atoms are marked (s) and the layer's (l), and z is from the slab's highest atom under the layer alone. Atoms count as bonded within 1.22 times the sum of their covalent radii plus 0.1 Å, and hollows of different stacking aren't told apart. Wavenumbers are with the slab held still, so by the reduced mass the stretch of a bond to one of its atoms is too low, by up to about half where that atom is much the lighter. The layer is held still too, so the stretch of a heavy atom's bond to one of its light atoms can be several times too low. The layer's copies are spectators, and whatever the equation names is added to them. Every structure has that same count, which stay whole on the slab but are arranged anew, and its energy is taken against the layer alone, as its own search arranged it, which needn't be the lowest way. What is added can squeeze the spectators into the rest of a small cell, which can cost more than on a wide face at this coverage. Only a metal atom that is added, bare or in a complex, may bond to spectators, and not if one of its ligands is their like. Any other bond to one counts as another species, and so as another step. Whether such a layer would form, or last at a process's temperature, isn't tested here. Each reactant and product is at its lowest found, in a cell of its own with the whole layer. But Ru(cymene)(tmm)* was sought by landing the free molecule, so a lower form may lie behind a barrier. A path may pass through such a form, and the values still count from the given one.", "the_layer_alone_in_rev-vdW-DF2": {"copies_by_their_bonds": {"O to 3 Ru": 12}}, "search": "The learned potential PET-MAD began 64 scans, and refined the lowest. DFT tried 2 of its lowest paths, and a lower one may exist. Moves between sites, of the spectators too, are taken to be faster than the step.", "known_errors": ["Against 15 barriers of small molecules on Ru, Rh, Ir and NiAl, derived from measurements (three are those of functionals that match molecular beams, one of them RPBE), the mean absolute error was 0.41 eV (46% of the mean size) in rev-vdW-DF2, 0.50 (55%) in r²SCAN+rVV10, 0.35 (39%) in optB88-vdW and 0.16 (18%) in RPBE. On average rev-vdW-DF2 put the 7 from the gas 0.56 eV (77%) too low, the 5 splittings on the surface 0.29 eV (31%) too low and the 3 recombinations 0.28 eV (22%) too high. In rev-vdW-DF2, 29 differences between them of over 0.2 eV (0.87 on average) were 58% off, and 86% had the right sign. So rev-vdW-DF2 missed our pass mark (0.2 eV and 25%, with differences under 50% off and 85% right in sign). RPBE met it. Trends between faces are barely tested. No measured case had a halogen, a precursor or a large ligand, or was on Mo or a silicide.", "In all 26 whole reactions that were checked against tabulated enthalpies (of metal halides, carbonyls and RuO₄), all four methods put the way from the gaseous precursor to the film too far uphill, by a mean 1.6 to 1.9 eV a molecule (47% to 57% of the mean size). Their spread doesn't show this error, and how it's shared among the steps is unknown.", "That check is of clean faces. Among spectators only two values were checked, water's binding among O on Ru and CO's barrier to burning among O on Rh (with 0.44 of a layer, against the measured 0.5), and the mean absolute error was 0.18 eV (20% of the mean size) in rev-vdW-DF2, 0.33 (37%) in r²SCAN+rVV10, 0.18 (21%) in optB88-vdW and 0.27 (30%) in RPBE. These are too few for a pass.", "A lower arrangement may exist. A fragment that is no step's reactant has seldom had such a start.", "Of 161 random states and tops on covered faces, a search twice as long from another seed found one lower by over 0.1 eV for 29 (18%), by 1.12 eV at most, and only a higher one for 25. It found one for 1 of the 2 that had none.", "In 14 random cases with no spin in the narrower cells, VASP's r²SCAN+rVV10 gave the saddles' heights over their two ends within 0.008 eV of this program's on average (1.0% of their mean size), and 0.04 eV at worst."], "outcome": "On the lowest proposed path DFT couldn't converge this step's saddle, so the barrier is only an estimate, which may be too high or too low. The top is no stationary point: DFT relaxed it with its reacting coordinates held where PET-MAD's path was highest, and with springs on any other bond within the adsorbate that was about to part. Its distances from the slab were held too, as a first relaxation slid away from that point or was otherwise unsound. ", "in_rev-vdW-DF2": {"apart": {"Ru(cymene)(tmm)*": "C to 1 Ru (×2)", "O*": "O to 3 Ru"}, "at_the_top": {"bonds_to_the_slab_Å": {"Ru1–Ru(s)": [2.39, 2.74, 2.85], "C6–Ru(s)": [2.32, 2.49], "C17–Ru(s)": [2.41], "O36–Ru(s)": [2.02, 2.19]}, "own_bonds_Å": {"Ru1–C2": 2.12, "Ru1–C5": 2.14, "C2–C5": 1.43, "C5–C6": 1.48, "Ru1–C9": 2.14, "C5–C9": 1.43, "C12–C16": 1.5, "C16–C17": 1.45, "C17–C19": 1.5, "C19–C21": 1.46, "C21–C22": 1.51, "C22–C24": 1.52, "C22–C28": 1.54, "C21–C32": 1.37, "C16–C34": 1.38, "C32–C34": 1.42, "C19–O36": 1.7}, "bader_charge_e": -0.21, "bader_charges_e": {"Ru1": 0.52, "C2": -0.14, "C5": -0.04, "C6": -0.26, "C9": -0.16, "C12": 0.02, "C16": 0.01, "C17": -0.14, "C19": 0.2, "C21": 0.0, "C22": 0.08, "C24": 0.03, "C28": 0.02, "C32": -0.02, "C34": -0.03, "O36": -0.82}, "work_function_eV": {"the_layer_alone": 6.06, "with_it": 4.75}, "wavenumbers_cm-1": "427i 68i 40 46 64 75 105 110 123 132 146 149 163 177 186 216 217 239 242 266 280 307 327 361 378 383 390 402 433 451 456 470 475 521 580 607 608 667 687 699 726 754 800 833 854 883 889 905 915 923 941 949 952 973 994 1004 1012 1041 1064 1069 1087 1113 1148 1170 1180 1195 1266 1282 1295 1298 1304 1327 1341 1349 1355 1363 1372 1380 1404 1419 1423 1425 1435 1442 1449 1451 1492 1569 2806 2862 2907 2933 2947 2969 2976 2982 2983 2995 3005 3010 3012 3020 3025 3025 3039 3072 3082 3106", "to_the_nearest_spectators_Å": ["Ru1–O(l) 2.10", "H18–O(l) 1.95", "H26–O(l) 2.34"]}}, "notes": ["Some of the clean face's values are from a cell of another width.", "The clean face's top is no saddle.", "The two faces' tops are bound in unlike ways, so their difference includes a change of path."], "run_times": ["a search for a fragment's layers with the learned potential PET-MAD (137 atoms): 3,325 s on 16 vCPUs (AMD EPYC).", "anneals by molecular dynamics, and relaxations with a learned potential, and not DFT (112 atoms): 113 s on one shared H100.", "relaxations with a learned potential, and not DFT (112 atoms): 1 s on one shared H100.", "rev-vdW-DF2 relaxation of a slab in our DFT code, 4 runs (112 atoms): 83 to 99 s each on 16 vCPUs (AMD EPYC).", "rev-vdW-DF2 single point on a slab in our DFT code, with a search for lower electronic states, 3 runs (112 atoms): 66 to 700 s each on 16 vCPUs (AMD EPYC).", "a search for a fragment's poses with the learned potential PET-MAD (135 atoms): 1,266 s on 16 vCPUs (AMD EPYC).", "a search for a step's saddles with the learned potential PET-MAD, 2 runs (136 to 148 atoms): 6,694 to 8,514 s each on 16 vCPUs (AMD EPYC, Intel Xeon).", "a search for a fragment's poses among spectators with the learned potential PET-MAD (147 atoms): 687 s on 16 vCPUs (AMD EPYC).", "rev-vdW-DF2 search for a saddle and its ends in our DFT code, with the learned potential PET-MAD choosing the steps (148 atoms): 12,913 s on 16 vCPUs (AMD EPYC).", "r²SCAN+rVV10 single point on a slab in our DFT code, with a search for lower electronic states, 2 runs (112 to 148 atoms): 411 to 950 s each on 16 vCPUs (AMD EPYC, Intel Xeon).", "optB88-vdW single point on a slab in our DFT code, with a search for lower electronic states, 2 runs (112 to 148 atoms): 93 to 523 s each on 16 vCPUs (AMD EPYC, Intel Xeon).", "RPBE single point on a slab in our DFT code, with a search for lower electronic states, 2 runs (112 to 148 atoms): 111 to 177 s each on 16 vCPUs (AMD EPYC, Intel Xeon).", "rev-vdW-DF2 relaxation of a held top in our DFT code, with the learned potential PET-MAD choosing the steps (148 atoms): 168 s on 16 vCPUs (AMD EPYC).", "a run of our DFT code that needed more memory (148 atoms): 1,171 s on 16 vCPUs (Intel Xeon).", "rev-vdW-DF2 single point on a slab in our DFT code, with a search for lower electronic states (148 atoms): 909 s on 32 vCPUs (Intel Xeon).", "rev-vdW-DF2 force constants of an adsorbate by finite differences in our DFT code, 6 runs (148 atoms): 1,433 to 6,659 s each on 16 vCPUs (AMD EPYC, Intel Xeon)."]}